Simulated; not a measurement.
{"formula": "Sc6Ni2In", "space_group": "Immm", "property": "relaxed structure and formation energy", "method": {"name": "r²SCAN", "program": "dft", "known_error": "On alloys and other crystals with few anions or none in our tests, it missed measured formation enthalpies by 0.05 eV per atom and volumes by 1.5% on average. Its competing phases and elements may have used any of our builds. Put on one zero, their energies agreed within 0.13 meV per atom in nine of ten, but about one magnetic run in fifty ended in another state."}, "notes": ["A learned potential took the relaxation's first steps, and DFT finished it. No distortion of lower symmetry was looked for, except any that an order of spins or orbitals brings, so the crystal may be unstable against one.", "The hull is built from a list of measured and predicted phases of these elements, in the same method. Most of those were relaxed by a learned potential and then loosely by DFT, which in a few left the potential's cell as it was.", "In our tests the cohesive energies of 22 transition metals missed by 0.4 eV per atom on average, and a compound carries its elements' errors in proportion.", "The states at the Fermi level are averaged over about 0.1 eV.", "A label such as Sc1 counts that element's sites, in the structure's order.", "The formation energy is relative to hcp Sc (ferromagnetic in r²SCAN, unlike the real metal; the moments lower that metal by about 40 meV per Sc atom), ferromagnetic fcc Ni and tetragonal In.", "Our list of phases has no other structure of this formula, so none was compared."], "structure": {"cell": {"a": 8.82, "b": 8.947, "c": 9.347}, "sites": [["Sc", "8l", 0, 0.2862, 0.2324], ["Sc", "8m", 0.2018, 0, 0.1764], ["Sc", "8n", 0.2912, 0.3129, 0], ["Ni", "4g", 0, 0.1436, 0], ["Ni", "4i", 0, 0, 0.3719], ["In", "2b", 0, 0.5, 0.5], ["In", "2d", 0.5, 0, 0.5]], "relaxed_in": "r²SCAN", "before_relaxation": {"source": "a calculated one from the Alexandria database", "space_group": "Immm", "cell": {"a": 8.824, "b": 8.971, "c": 9.407}, "sites": [["Sc", "8l", 0, 0.288, 0.2348], ["Sc", "8m", 0.2017, 0, 0.1771], ["Sc", "8n", 0.2902, 0.3125, 0], ["Ni", "4g", 0, 0.1453, 0], ["Ni", "4i", 0, 0, 0.3718], ["In", "2b", 0, 0.5, 0.5], ["In", "2d", 0.5, 0, 0.5]]}}, "values": {"formation_energy_eV_per_atom": -0.392, "energy_above_hull_meV_per_atom": 3, "cohesive_energy_eV_per_atom": 4.38, "band_gap_eV": 0.0, "states_at_fermi_level_per_eV_per_atom": 0.94, "unenhanced_sommerfeld_coefficient_mJ_per_K2_per_mol_of_atoms": 2.21, "density_g_per_cm3": 4.52, "volume_Å3_per_atom": 20.49, "magnetic_order": "none", "dimensions_of_bonding": 3, "is_polar": false, "nearest_neighbours_Å": {"Ni–Ni": 2.39, "Sc–Ni": 2.52, "Sc–In": 2.89}, "neighbours": {"Sc1": "2 Ni at 2.52 and 2.87 Å, 2 In at 2.89 and 3.15 Å and 8 Sc at 3.16 to 3.37 Å", "Sc2": "3 Ni (1 at 2.55 and 2 at 2.75 Å), 1 In at 3.10 Å and 10 Sc at 3.16 to 3.56 Å", "Sc3": "3 Ni (2 at 2.76 and 1 at 2.98 Å), 2 In at 3.07 and 3.35 Å and 10 Sc at 3.23 to 3.68 Å", "Ni1": "8 Sc (2 at 2.52, 4 at 2.75 and 2 at 2.98 Å), 1 Ni at 2.57 Å and 1 In at 3.19 Å", "Ni2": "1 Ni at 2.39 Å and 8 Sc (2 at 2.55, 4 at 2.76 and 2 at 2.87 Å)", "In1": "12 Sc (4 at 3.10, 4 at 3.15 and 4 at 3.35 Å) [icosahedron]", "In2": "8 Sc (4 at 2.89 and 4 at 3.07 Å) and 2 Ni at 3.19 Å"}, "lowest_mixture_of_other_formulas": [{"formula": "Sc12Ni5In", "space_group": "Immm", "share_of_atoms": 0.714, "formation_energy_eV_per_atom": -0.371, "structure_is_from": "Alexandria"}, {"formula": "Sc8NiIn3", "space_group": "P6_3mc", "share_of_atoms": 0.286, "formation_energy_eV_per_atom": -0.453, "structure_is_by_analogy": true}], "energy_above_that_mixture_meV_per_atom": 3}, "notes_on_the_results": {"notes": ["The relaxed crystal is itself among the listed phases, one from Alexandria.", "No lower state came from starting with parallel or opposed spins."]}, "run_times": {"relaxation_and_ground_state": ["The learned potential PET-OMat, first guess at the structure, which DFT may not use (18 atoms): 8 s on 4 vCPUs (AMD EPYC).", "r²SCAN single point, 2 runs (18 atoms): 57 s (256 k-points) and 78 s (3×3×3 k-mesh, spin-polarised) on 4 vCPUs (Intel Xeon).", "r²SCAN relaxation (18 atoms, 108 k-points, 6 steps): 49 s on 4 vCPUs (Intel Xeon 6975P-C).", "r²SCAN single point, 17 runs (spin-polarised, light settings): from 15 s to 55 s (both of those: 18 atoms, 5×5×5 k-mesh) on 16 vCPUs (AMD EPYC), summing to 8.2 min.", "r²SCAN single point, 2 runs (18 atoms, light settings): 25 s (144 k-points) and 28 s (5×5×5 k-mesh) on 4 vCPUs (AMD EPYC).", "r²SCAN single point with band energies (18 atoms, 5×5×5 k-mesh, bands at 102 k-points): 22 s on 16 vCPUs (Intel Xeon).", "Together these used 2.6 vCPU-hours."]}}